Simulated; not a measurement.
{"formula": "Ca2YW2O8(AsO4)", "space_group": "I4_1/a", "property": "phonon spectrum", "method": {"name": "harmonic phonons by finite displacements in r²SCAN", "program": "The DFT code for the forces and phonopy 4.13 for the interpolation, with our own scripts for the force constants and sums", "known_error": "In our tests of r²SCAN on insulators without moments, the highest optical frequency at Γ, without any longitudinal shift, was typically 1.3% from the measured one (91 crystals) and the entropy at 298 K 1.2% (62), with nine in ten within about 6 and 4%, but one soft polar mode was 30% too low."}, "notes": ["The force constants are from frozen waves at 4 distinct wavevectors, on a superlattice that is at least 10 Å across. One 10.5 Å across wasn't run, since it might have passed our limits on one calculation's memory, time or number of runs.", "The LO–TO splitting is from Born charges and ε∞ found by perturbation theory with r²SCAN.", "The sums over the modes are given whether or not the crystal survives to each temperature, and leave out anharmonicity and thermal expansion.", "An instability between the calculated wavevectors could be missed, as could a weak one to a uniform strain.", "The Debye temperature is that of a Debye spectrum with the same mean frequency, and can lie far from the usual one, which rests on the sound waves.", "The dispersion's lines are in the reciprocal axes of the conventional cell, and run from Γ up to the wave that doubles the primitive cell. A point with * is interpolated, which is least sure for the lowest branches, and can make a real mode imaginary. At ζ = 0 the longitudinal modes have their shift for that direction. Only the lowest and the highest modes are listed, and … stands for the rest.", "Wavevectors q are in the reciprocal axes of the conventional cell.", "The values leave out spin–orbit coupling.", "The remaining notes are on the crystal's structure and ground state.", "In a wide-gap oxide of Ti, V, Nb, Ta, Mo or W, the gap in r²SCAN is typically 0 to 15% below the measured edge of absorption, by our tests."], "structure": {"origin_choice": 2, "cell": {"a": 5.144, "c": 33.953}, "sites": [["Ca", "8e", 0, 0.25, 0.4591], ["Y", "4a", 0, 0.25, 0.125], ["W", "8e", 0, 0.25, 0.2978], ["As", "4b", 0, 0.25, 0.625], ["O", "16f", 0.1345, 0.0089, 0.2665], ["O", "16f", 0.1592, 0.474, 0.071], ["O", "16f", 0.1852, 0.0427, 0.5976]], "relaxed_in": "r²SCAN", "starting_structure": "a measured one from the Crystallography Open Database"}, "values": {"has_imaginary_modes": false, "highest_frequency_cm-1": 938, "optical_frequencies_at_gamma_cm-1": [40, 40, 49, 49, 74, 75, 85, 93, 93, 109, 109, 135, 135, 137, 144, 153, 166, 166, 173, 183, 183, 186, 187, 187, 187, 187, 194, 200, 200, 206, 206, 215, 222, 226, 226, 234, 239, 247, 249, 249, 249, 249, 253, 257, 257, 284, 294, 295, 295, 295, 325, 325, 336, 336, 348, 356, 357, 361, 369, 370, 370, 376, 387, 393, 409, 409, 413, 417, 417, 423, 431, 431, 432, 436, 436, 454, 458, 480, 489, 495, 524, 730, 730, 730, 730, 763, 781, 781, 782, 782, 791, 796, 796, 802, 812, 812, 820, 820, 846, 854, 857, 927, 928, 928, 938], "frequencies_at_zone_boundary_cm-1": {"q = (0, 0, 1)": [20, 20, 25, 25, 48, 48, 56, 56, 80, 80, 90, 90, 111, 111, 135, 135, 140, 140, 167, 167, 169, 169, 183, 183, 185, 185, 188, 188, 194, 194, 202, 202, 204, 204, 221, 221, 226, 226, 236, 236, 248, 248, 249, 249, 250, 250, 257, 257, 290, 290, 296, 296, 321, 321, 339, 339, 348, 348, 358, 358, 370, 370, 370, 370, 373, 373, 407, 407, 409, 409, 417, 417, 430, 430, 431, 431, 436, 436, 455, 455, 485, 485, 526, 526, 730, 730, 730, 730, 781, 781, 782, 782, 792, 792, 796, 796, 812, 812, 820, 820, 849, 849, 861, 861, 928, 928, 938, 938], "q = (1/2, 0, 1/2)": [66, 69, 74, 78, 85, 90, 95, 95, 104, 109, 118, 118, 130, 138, 141, 144, 153, 154, 156, 160, 164, 166, 169, 172, 175, 182, 186, 191, 196, 197, 205, 210, 212, 213, 224, 224, 228, 230, 233, 240, 250, 252, 254, 259, 262, 264, 269, 271, 278, 279, 284, 293, 303, 314, 316, 331, 332, 343, 344, 351, 352, 364, 367, 377, 384, 384, 398, 400, 402, 416, 429, 430, 431, 433, 435, 445, 452, 455, 458, 458, 469, 470, 473, 473, 735, 736, 757, 758, 771, 773, 776, 781, 782, 784, 786, 794, 804, 804, 812, 827, 828, 870, 870, 908, 920, 927, 927, 930], "q = (1/2, 1/2, 0)": [73, 73, 76, 76, 86, 86, 86, 86, 115, 115, 116, 116, 137, 137, 140, 140, 140, 140, 158, 158, 160, 160, 165, 165, 175, 175, 175, 175, 204, 204, 206, 206, 220, 220, 223, 223, 226, 226, 228, 228, 244, 244, 263, 263, 266, 266, 268, 268, 281, 281, 288, 288, 310, 310, 322, 322, 327, 327, 353, 353, 367, 367, 368, 368, 386, 386, 396, 396, 410, 410, 430, 430, 430, 430, 445, 445, 456, 456, 458, 458, 459, 459, 474, 474, 751, 751, 751, 751, 768, 768, 768, 768, 800, 800, 801, 801, 803, 803, 820, 820, 849, 849, 851, 851, 927, 927, 927, 927]}, "dispersion_cm-1": {"(ζ, 0, 0)": {"ζ = 0": [0, 0, 0, 40, 45, 49, 49, 74, 75, 85, 93, 93, 109, 111, 135, 135, 137, 144, 153, 166, "…", 896, 927, 928, 928, 938], "ζ = 1/2*": [67, 69, 74, 78, 85, 90, 95, 95, 104, 109, 118, 118, 130, 139, 140, 145, "…", 908, 920, 927, 927, 930], "ζ = 1": [20, 20, 25, 25, 48, 48, 56, 56, 80, 80, 90, 90, 111, 111, 135, 135, 140, 140, 167, 167, 169, 169, 183, 183, 185, 185, 188, 188, 195, 195, "…", 820, 820, 849, 849, 861, 861, 928, 928, 938, 938]}, "(ζ, ζ, 0)": {"ζ = 0": [0, 0, 0, 40, 45, 49, 49, 74, 75, 85, 93, 93, 109, 111, 135, 135, 137, 144, 153, 166, "…", 896, 927, 928, 928, 938], "ζ = 1/4*": [50, 56, 58, 74, 77, 85, 88, 90, 92, 101, 110, 110, 132, 136, 139, "…", 894, 922, 927, 929, 931], "ζ = 1/2": [73, 73, 76, 76, 86, 86, 86, 86, 115, 115, 116, 116, 137, 137, 140, 140, 140, 140, 158, 158, 160, 160, 165, 165, 175, 175, 175, 175, 204, 204, "…", 803, 803, 820, 820, 849, 849, 851, 851, 927, 927, 927, 927]}, "(0, 0, ζ)": {"ζ = 0": [0, 0, 0, 40, 40, 49, 49, 74, 75, 85, 93, 93, 109, 109, 135, 135, 137, 144, 153, 166, 166, 183, 183, 186, "…", 863, 928, 928, 938, 938], "ζ = 1/2*": [11, 11, 25, 33, 33, 53, 53, 67, 76, 84, 91, 91, 110, 110, 135, 135, 138, 143, 158, 167, 167, 180, "…", 863, 928, 928, 938, 938], "ζ = 1": [20, 20, 25, 25, 48, 48, 56, 56, 80, 80, 90, 90, 111, 111, 135, 135, 140, 140, 167, 167, 169, 169, 183, 183, 185, 185, 188, 188, 195, 195, "…", 820, 820, 849, 849, 861, 861, 928, 928, 938, 938]}}, "density_of_states": {"bin_width_cm-1": 50, "percent_of_modes": [1, 8, 8, 11, 12, 9, 7, 8, 9, 6, 0, 0, 0, 0, 2, 9, 5, 2, 4]}, "mean_frequency_cm-1": 387, "mean_frequency_by_element_cm-1": {"Ca": 206, "Y": 191, "W": 195, "As": 327, "O": 471}, "debye_temperature_of_the_mean_frequency_K": 743, "widest_gap_cm-1": 203, "branch_groups": [{"branches": 84, "range_cm-1": [0, 527], "kinetic_energy_percent": {"O": 60, "Ca": 14, "W": 13}}, {"branches": 20, "range_cm-1": [730, 908], "kinetic_energy_percent": {"O": 88}}, {"branches": 4, "range_cm-1": [920, 938], "kinetic_energy_percent": {"O": 98}}], "zero_point_energy_meV_per_atom": 72.1, "vibrational_free_energy_meV_per_atom": {"50 K": 72, "100 K": 70, "200 K": 61, "298 K": 45, "600 K": -41, "1000 K": -209}, "vibrational_entropy_J_per_K_mol_atoms": {"50 K": 1.4, "100 K": 4.9, "200 K": 12.8, "298 K": 19.4, "600 K": 34.0, "1000 K": 46.0}, "isochoric_heat_capacity_J_per_K_mol_atoms": {"50 K": 2.9, "100 K": 8.0, "200 K": 14.7, "298 K": 18.4, "600 K": 22.7, "1000 K": 24.1}, "isochoric_specific_heat_at_298_K_J_per_g_K": 0.412, "mean_on_site_force_constant_N_per_m": {"Ca": 112, "Y": 225, "W": 958, "As": 733, "O": 268}, "rms_displacement_along_one_axis_at_298_K_Å": {"Ca": 0.086, "Y": 0.069, "W": 0.072, "As": 0.068, "O": 0.09}, "rms_displacement_along_one_axis_at_0_K_Å": {"Ca": 0.048, "Y": 0.035, "W": 0.03, "As": 0.034, "O": 0.057}, "rms_displacement_by_axis_at_298_K_Å": {"Ca": {"c": 0.087, "perpendicular to c": 0.085}, "Y": {"c": 0.065, "perpendicular to c": 0.071}, "W": {"c": 0.079, "perpendicular to c": 0.068}, "As": {"c": 0.071, "perpendicular to c": 0.066}, "O": {"c": 0.089, "perpendicular to c": 0.09}}}, "ground_state": {"method": "r²SCAN", "program": "dft", "energy_above_hull_meV_per_atom": 0, "magnetic_order": "none"}, "notes_on_the_results": {"notes": ["The optical frequencies at Γ are without the shift of the longitudinal modes, which takes none above the highest.", "The zone's boundary is listed only where a wave doubles the cell. The softest mode there has 38% of its kinetic energy on W, 27% on O, 13% on As and 13% on Y, and moves the atoms mostly perpendicular to c."]}, "run_times": {"this_property": ["r²SCAN single point, 127 runs: from 14 s (36 atoms, 72 k-points) to 96 s (72 atoms, 36 k-points) on 16 vCPUs (AMD EPYC), summing to 2.1 h.", "r²SCAN DFPT permittivity and Born charges with their ground state (36 atoms, 25 k-points, further k-points of its own for the field's response): 24 s on 16 vCPUs (AMD EPYC).", "phonopy, phonon spectrum and thermal properties from given force constants (36 atoms): 16 s on 4 vCPUs (AMD EPYC).", "phonopy, phonon density of states from given force constants (36 atoms): 8 s on 4 vCPUs (AMD EPYC).", "phonopy, phonon dispersion from given force constants (36 atoms): 3 s on 4 vCPUs (AMD EPYC).", "Together these used 34 vCPU-hours."]}}